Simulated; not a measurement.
{"formula": "C15H14BrNO2", "space_group": "P-1", "property": "band gap", "method": {"name": "HSE06, without phonons or spin–orbit coupling, but for the values that name the coupling", "program": "dft", "known_error": "In our tests on crystals of molecules or rare-gas atoms, HSE06's gap was 2 to 4.6 eV narrower than our G₀W₀'s and 3.8 narrower than one measured band gap, though 0.3 above one edge of absorption."}, "notes": ["Coordinates of k are in the reciprocal axes of the conventional cell."], "values": {"band_gap_eV": 4.1, "gap_type": "indirect", "valence_top_at": "zone-boundary point k = (0.5, 0, 0)", "conduction_bottom_at": "Γ", "least_direct_gap_eV": 4.43, "least_direct_gap_at": "zone-boundary point k = (0.5, 0, 0)", "band_gap_with_spin_orbit_eV": 4.1}, "structure": {"cell": {"a": 4.808, "b": 11.646, "c": 11.618, "alpha": 77.02, "beta": 85.75, "gamma": 85.16}, "sites": [["C", "2i", 0.0555, 0.4394, 0.3221], ["C", "2i", 0.0576, 0.4188, 0.8581], ["C", "2i", 0.0867, 0.5497, 0.2468], ["C", "2i", 0.0792, 0.1319, 0.0871], ["C", "2i", 0.1248, 0.637, 0.7052], ["C", "2i", 0.1956, 0.2412, 0.0064], ["C", "2i", 0.2335, 0.497, 0.8842], ["C", "2i", 0.2702, 0.6056, 0.8077], ["C", "2i", 0.2892, 0.0623, 0.1695], ["C", "2i", 0.32, 0.0648, 0.6779], ["C", "2i", 0.3658, 0.1053, 0.2646], ["C", "2i", 0.3907, 0.6036, 0.3732], ["C", "2i", 0.3885, 0.1095, 0.7722], ["C", "2i", 0.4148, 0.9548, 0.1521], ["C", "2i", 0.4391, 0.9576, 0.6584], ["H", "2i", 0.0089, 0.0776, 0.0309], ["H", "2i", 0.1092, 0.8405, 0.8644], ["H", "2i", 0.1704, 0.4127, 0.4015], ["H", "2i", 0.1927, 0.7144, 0.057], ["H", "2i", 0.1511, 0.7221, 0.6455], ["H", "2i", 0.2421, 0.5855, 0.4501], ["H", "2i", 0.2705, 0.1889, 0.2795], ["H", "2i", 0.2929, 0.1932, 0.7861], ["H", "2i", 0.3385, 0.4717, 0.966], ["H", "2i", 0.3603, 0.9192, 0.0787], ["H", "2i", 0.4085, 0.6651, 0.83], ["H", "2i", 0.3834, 0.9246, 0.5837], ["H", "2i", 0.5007, 0.6808, 0.3757], ["H", "2i", 0.4598, 0.4725, 0.6261], ["O", "2i", 0.2483, 0.6323, 0.2665], ["O", "2i", 0.4425, 0.2621, 0.0054], ["N", "2i", 0.0077, 0.3101, 0.9355], ["Br", "2i", 0.0649, 0.1555, 0.5695]], "relaxed_in": "r²SCAN+rVV10", "starting_structure": "a measured one from the Crystallography Open Database"}, "ground_state": {"method": "r²SCAN+rVV10", "program": "dft", "energy_above_hull_meV_per_atom": 224, "band_gap_eV": 3.27, "magnetic_order": "none"}, "notes_on_the_results": {"notes": ["Spin–orbit coupling doesn't change the gap in r²SCAN on this structure, and so is taken not to change HSE06's.", "The remaining notes are on the crystal's structure and ground state.", "Its volume ends 9% smaller than in the measured structure from which it began. The calculation leaves out thermal and zero-point expansion."]}, "run_times": {"this_property": ["HSE06 single point with band energies (66 atoms, 12 k-points, bands at 4 k-points): 32 s on 32 vCPUs (Intel Xeon).", "r²SCAN single point, 2 runs (66 atoms): 5 s (16 k-points) and 28 s (72 k-points) on 16 vCPUs.", "r²SCAN single point with band energies, 2 runs (66 atoms, 16 k-points): 42 s (bands at 44 k-points) and 68 s (bands at 95 k-points) on 16 vCPUs (Intel Xeon).", "r²SCAN+SOC single point with band energies (66 atoms, 16 k-points, with a search for the band edges over many further k-points): 26 s on 16 vCPUs (Intel Xeon).", "Together these used 62 vCPU-minutes.", "Of these, the runs added for a study of the band edges with spin–orbit coupling (methods run: r²SCAN, r²SCAN+SOC) used 45 vCPU-minutes.", "A calculation may also rest on runs that weren't added for it."]}}